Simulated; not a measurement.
{"formula": "Ni7GaSi2", "space_group": "I4/mmm", "property": "relaxed structure and formation energy", "method": {"name": "r²SCAN", "program": "dft", "known_error": "On alloys and other crystals with few anions or none in our tests, it missed measured formation enthalpies by 0.05 eV per atom and volumes by 1.5% on average. Its competing phases and elements may have used any of our builds. Put on one zero, their energies agreed within 0.13 meV per atom in nine of ten, but about one magnetic run in fifty ended in another state."}, "notes": ["A learned potential took the relaxation's first steps, and DFT finished it. No distortion of lower symmetry was looked for, except any that an order of spins or orbitals brings, so the crystal may be unstable against one.", "The hull is built from a list of measured and predicted phases of these elements, in the same method. Most of those were relaxed by a learned potential and then loosely by DFT, which in a few left the potential's cell as it was.", "In our tests the cohesive energies of 22 transition metals missed by 0.4 eV per atom on average, and a compound carries its elements' errors in proportion.", "The states at the Fermi level are averaged over about 0.1 eV.", "A label such as Ni1 counts that element's sites, in the structure's order.", "The formation energy is relative to ferromagnetic fcc Ni, α-Ga and diamond Si.", "Our list of phases has no other structure of this formula, so none was compared."], "values": {"formation_energy_eV_per_atom": -0.351, "energy_above_hull_meV_per_atom": 86, "cohesive_energy_eV_per_atom": 4.83, "band_gap_eV": 0.0, "states_at_fermi_level_per_eV_per_atom": 0.34, "unenhanced_sommerfeld_coefficient_mJ_per_K2_per_mol_of_atoms": 0.81, "density_g_per_cm3": 7.63, "volume_Å3_per_atom": 11.69, "magnetic_order": "none", "dimensions_of_bonding": 3, "is_polar": false, "nearest_neighbours_Å": {"Ni–Si": 2.24, "Ni–Ga": 2.49, "Ni–Ni": 2.49}, "neighbours": {"Ni1": "8 Ni at 2.49 Å and 4 Ga at 2.59 Å [cuboctahedron]", "Ni2": "4 Si at 2.28 Å and 6 Ni (4 at 2.59 and 2 at 2.66 Å)", "Ni3": "2 Si at 2.24 Å (109° apart), 7 Ni (2 at 2.49, 4 at 2.59 and 1 at 2.66 Å) and 2 Ga at 2.49 Å", "Ga": "12 Ni (8 at 2.49 and 4 at 2.59 Å) [cuboctahedron]", "Si": "8 Ni (4 at 2.24 and 4 at 2.28 Å) [cube]"}, "shortest_distances_of_other_pairs_Å": {"Ga–Ga": 3.66, "Si–Si": 3.66, "Ga–Si": 3.96}, "lowest_mixture_of_other_formulas": [{"formula": "Ni6GaSi2", "space_group": "Pm", "share_of_atoms": 0.6, "formation_energy_eV_per_atom": -0.472, "structure_is_from": "the Materials Project"}, {"formula": "Ni6GaSi", "space_group": "P4/mmm", "share_of_atoms": 0.267, "formation_energy_eV_per_atom": -0.36, "structure_is_from": "the Materials Project"}, {"formula": "Ni3Si", "space_group": "Pm-3m", "share_of_atoms": 0.133, "formation_energy_eV_per_atom": -0.437, "structure_is_from": "the Materials Project"}], "energy_above_that_mixture_meV_per_atom": 86}, "structure": {"cell": {"a": 3.664, "c": 17.409}, "sites": [["Ni", "2a", 0, 0, 0], ["Ni", "4d", 0, 0.5, 0.25], ["Ni", "8g", 0, 0.5, 0.0973], ["Ga", "2b", 0, 0, 0.5], ["Si", "4e", 0, 0, 0.1717]], "relaxed_in": "r²SCAN", "before_relaxation": {"source": "a calculated one from the Alexandria database", "space_group": "I4/mmm", "cell": {"a": 3.699, "c": 17.648}, "sites": [["Ni", "2a", 0, 0, 0], ["Ni", "4d", 0, 0.5, 0.25], ["Ni", "8g", 0, 0.5, 0.0976], ["Ga", "2b", 0, 0, 0.5], ["Si", "4e", 0, 0, 0.1721]]}}, "notes_on_the_results": {"notes": ["No lower state came from starting with parallel or opposed spins."]}, "run_times": {"relaxation_and_ground_state": ["The learned potential PET-OMat, first guess at the structure, which DFT may not use (10 atoms): 7 s on 4 vCPUs (Intel Xeon).", "r²SCAN single point, 8 runs: from 8 s (10 atoms, 256 k-points, light settings) to 51 s (20 atoms, 128 k-points, spin-polarised, light settings) on 4 vCPUs, summing to 2.5 min.", "r²SCAN single point, 2 runs (20 atoms, spin-polarised, light settings): 9 s (128 k-points) and 13 s (196 k-points) on 16 vCPUs (AMD EPYC).", "r²SCAN relaxation (10 atoms, 400 k-points, 6 steps): 9 s on 16 vCPUs (AMD EPYC).", "r²SCAN single point with band energies (10 atoms, 512 k-points, bands at 184 k-points): 9 s on 16 vCPUs (AMD EPYC).", "Together these used 21 vCPU-minutes."]}}